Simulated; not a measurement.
{"formula": "La2Os2Ge2C", "space_group": "C2/m", "property": "Bader charges", "method": {"name": "r²SCAN, with Bader's analysis of the density", "program": "our DFT code", "known_error": "In our tests on over 100 crystals, our DFT code's and VASP's mean charges of an element differed by 0.01 e in the median, and by about 0.3 e at most, in perchlorates, where our DFT code's match a calculation with all the electrons."}, "notes": ["A Bader charge is not an oxidation state: in a salt it's usually smaller, and in an alloy it also counts how the atoms share the space.", "Our own script averages the atoms' charges, and gives any maximum of the density on a bond between two like atoms of a non-metal or metalloid to those atoms.", "Electrons between the atoms, as in an electride, count as an atom's unless the density has a maximum there.", "The values leave out spin–orbit coupling."], "structure": {"cell": {"a": 11.415, "b": 4.222, "c": 7.243, "beta": 127.49}, "sites": [["La", "4i", 0.4406, 0, 0.7007], ["Os", "4i", 0.1925, 0, 0.0844], ["Ge", "4i", 0.1736, 0, 0.7236], ["C", "2a", 0, 0, 0]], "relaxed_in": "r²SCAN", "starting_structure": "a calculated one from the Alexandria database"}, "values": {"mean_charges_e": {"La": 1.56, "Os": -0.57, "Ge": -0.43, "C": -1.13}, "mean_basin_volumes_Å3": {"La": 21.6, "Os": 21.4, "Ge": 20.2, "C": 12.0}}, "ground_state": {"method": "r²SCAN", "program": "our DFT code", "energy_above_hull_meV_per_atom": 0, "magnetic_order": "none"}, "run_times": {"this_property": ["Our DFT code, r²SCAN single point with Bader charges (7 atoms, 672 k-points): 19 s on 16 vCPUs (Intel Xeon)."]}}